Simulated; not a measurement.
{"formula": "Ca3Ga2Si3", "space_group": "Cmcm", "property": "orbital make-up of the electronic states", "method": {"name": "r²SCAN, with Löwdin's projections of the states", "program": "our DFT code", "known_error": "In our tests on 61 crystals, our DFT code and VASP agreed within 0.05 eV on a centre and 1 point on a share nine times in ten, but another choice of orbitals often changes a share by 10 to 60% of itself, and typically moves a centre by 0.1 eV, or by 0.3 for an early metal's d and 0.7 for a metal's p."}, "notes": ["Our DFT code projects the states on free atoms' orbitals, made orthogonal by Löwdin's method, and our own script averages over energy, so counts and shares are approximate.", "A shell's centre is the mean energy of the middle 80% of its filled states, over all its element's atoms, and its marks are the means around their 10% and 90% points. Its count includes its share of the bonds, so a formally empty shell has one too.", "Energies are from the Fermi level, and states are counted down to −17 eV. A shell may have gaps between its marks, so its centre is a mean and needn't be a level. Weight in a distant band can pull a mark far out, and the centre too.", "Densities of states are of both spins, and are converged to about 5%, except beside narrow peaks and in dips. Those at the Fermi level are averaged over about 0.1 eV, so beside a steep edge they take in its tail.", "The rest of the states lies in shells that aren't named, such as most elements' outer s, or in no orbital, as between the atoms. Most metals' empty p shells aren't projected on, so their neighbours' counts and shares take in part of that weight.", "The empty d shell of Ca is projected on for the shares, and not for the counts.", "The d shell of Ca is wide enough to take in part of the neighbours' states, so its weight at the Fermi level can be too high."], "values": {"filled_shells": {"Ga 4s": {"electrons_per_atom": 1.2, "centre_eV": -7.52, "lower_mark_eV": -10.3, "upper_mark_eV": -3.5}, "Ga 4p": {"electrons_per_atom": 2.8, "centre_eV": -3.25, "lower_mark_eV": -8.4, "upper_mark_eV": -0.6}, "Si 3p": {"electrons_per_atom": 3.4, "centre_eV": -3.11, "lower_mark_eV": -7.0, "upper_mark_eV": -0.9}}, "states_at_the_fermi_level_per_eV_per_atom": 0.42, "mean_states_per_eV_per_atom_in_ranges_from_the_fermi_level": {"−1.5 to 0 eV": 0.33, "−0.3 to 0 eV": 0.38, "0 to 0.3 eV": 0.38, "0 to 1.5 eV": 0.39}, "shares_at_the_fermi_level_percent": {"Ca 3d": 38, "Si 3p": 29, "Ga 4p": 20, "Ga 4s": 3, "the rest": 9}, "states_at_the_fermi_level_per_eV_per_atom_of_its_element": {"Ca 3d": 0.42, "Ga 4s": 0.052, "Ga 4p": 0.33, "Si 3p": 0.33}}, "structure": {"cell": {"a": 4.188, "b": 11.184, "c": 15.083}, "sites": [["Ca", "4c", 0, 0.045, 0.25], ["Ca", "8f", 0, 0.345, 0.1008], ["Ga", "8f", 0, 0.37, 0.6205], ["Si", "4c", 0, 0.766, 0.25], ["Si", "8f", 0, 0.0813, 0.0471]], "relaxed_in": "r²SCAN", "starting_structure": "a calculated one from the Alexandria database"}, "ground_state": {"method": "r²SCAN", "program": "our DFT code", "energy_above_hull_meV_per_atom": 81, "magnetic_order": "none"}, "notes_on_the_results": {"notes": ["Within 1.5 eV of the Fermi level the density of states, per eV and atom and averaged over about 0.1 eV, is highest (0.52) at −0.70 eV. It stays above half of that from −0.93 to +1.28 eV. Within 1.5 eV of the Fermi level it is lowest (0.21) at −1.05 eV."]}, "run_times": {"this_property": ["Our DFT code, r²SCAN single point with density of states, 2 runs (16 atoms, 243 k-points, 1,445-point k-mesh for the density of states): 66 to 92 s each on 16 vCPUs (Intel Xeon).", "Of these, the runs added for the analysis of the shells (methods run: r²SCAN) used 25 vCPU-minutes.", "Of these, the runs added for the analysis of the Fermi level (methods run: r²SCAN) used 18 vCPU-minutes.", "A calculation may also rest on runs that weren't added for it."]}}